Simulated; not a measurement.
{"formula": "Ag2CdSiTe4", "space_group": "I-42m", "property": "Seebeck coefficient against doping and temperature", "of": {"carriers": "electrons"}, "method": {"name": "Boltzmann equation at a constant relaxation time, on r²SCAN's bands with spin–orbit coupling and without rVV10", "program": "The DFT code and BoltzTraP2 26.3.1", "known_error": "In our tests on 18 doped crystals with gaps under 1 eV in r²SCAN, it missed 76 measured coefficients by 24 μV/K in the median, and nine in ten by under 100."}, "notes": ["BoltzTraP2 interpolated the bands from 144 k-points that symmetry leaves distinct, and misses further points near the edges by about 1 meV.", "The undoped values hang on the gap, and the coefficient above all on the assumption that electrons and holes have the same relaxation time. At 300 and 600 K they hold only for a perfect crystal, since a real one's defects can outnumber so few carriers. At 300 K the coefficient can be tens of μV/K off, since the sums count no state over 18 kT from the Fermi level.", "Each mass is that of one parabolic band with as many electrons and the same conductivity or Seebeck coefficient. Those are of the electrons alone, and count the undoped crystal's own among them.", "The values without an axis are for grains of all orientations side by side.", "While one sign of carrier conducts, the coefficient depends on how the relaxation time changes with energy, and not on its length. The second set of values has scattering in proportion to the density of states, which in doped crystals missed measurements by more, nearly always falling short, and sometimes had the wrong sign.", "Doping only moves the Fermi level in the static crystal's bands, which is crude at 10²¹ per cm³. Phonon drag and polarons are left out, and whether the crystal can be so doped or so heated isn't calculated.", "The remaining notes are on the crystal's structure and ground state.", "r²SCAN+rVV10 puts Cu's and Ag's filled d levels too high, so such a compound's gap is typically 0.6 to 1.1 eV too narrow, and can close.", "With spin–orbit coupling a gap in r²SCAN+rVV10 is usually too narrow, so it needn't be nearer the real one than the gap without."], "caution": "Some of these results are doubtful; see the notes after them.", "structure": {"cell": {"a": 6.269, "c": 12.613}, "sites": [["Ag", "4d", 0, 0.5, 0.25], ["Cd", "2a", 0, 0, 0], ["Si", "2b", 0, 0, 0.5], ["Te", "8i", 0.2276, 0.2276, 0.3785]], "relaxed_in": "r²SCAN+rVV10", "starting_structure": "a calculated one, made by putting other elements into a structure from the Materials Project or the Crystallography Open Database and relaxing it with the learned potential PET-OMat"}, "values": {"net_doping_per_cm3": [1e+18, 1e+19, 1e+20, 1e+21], "seebeck_coefficient_microvolt_per_K": {"300 K": [-196, -75, -61, null], "600 K": [-320, -175, -112, null], "900 K": [-299, -265, -157, null]}, "seebeck_coefficient_with_scattering_by_density_of_states_microvolt_per_K": {"300 K": [-137, -15, -2, null], "600 K": [-224, -58, 17, null], "900 K": [-254, -118, 3, null]}, "seebeck_coefficient_by_axis_microvolt_per_K": {"a": {"300 K": [-196, -76, -63, null], "600 K": [-322, -179, -116, null], "900 K": [-308, -272, -163, null]}, "c": {"300 K": [-196, -74, -55, null], "600 K": [-315, -166, -100, null], "900 K": [-276, -248, -137, null]}}, "conductivity_over_relaxation_time_1e18_per_ohm_m_s": {"300 K": [0.26, 2.0, 11, null], "600 K": [0.21, 1.7, 10, null], "900 K": [0.26, 1.3, 9.2, null]}, "conductivity_over_relaxation_time_by_axis_1e18_per_ohm_m_s": {"a": {"300 K": [0.27, 2.1, 12, null], "600 K": [0.22, 1.8, 11, null], "900 K": [0.27, 1.4, 10, null]}, "c": {"300 K": [0.24, 1.8, 8.9, null], "600 K": [0.18, 1.5, 8.2, null], "900 K": [0.22, 1.1, 7.0, null]}}, "undoped_seebeck_coefficient_microvolt_per_K": {"300 K": -561, "600 K": -304, "900 K": -208}, "undoped_seebeck_coefficient_with_scattering_by_density_of_states_microvolt_per_K": {"300 K": -821, "600 K": -426, "900 K": -284}, "undoped_seebeck_coefficient_by_axis_microvolt_per_K": {"a": {"300 K": -551, "600 K": -312, "900 K": -220}, "c": {"300 K": -586, "600 K": -283, "900 K": -180}}, "undoped_conductivity_over_relaxation_time_1e18_per_ohm_m_s": {"300 K": 4.6e-05, "600 K": 0.018, "900 K": 0.18}, "undoped_conductivity_over_relaxation_time_by_axis_1e18_per_ohm_m_s": {"a": {"300 K": 4.8e-05, "600 K": 0.019, "900 K": 0.2}, "c": {"300 K": 4.1e-05, "600 K": 0.017, "900 K": 0.16}}, "undoped_carriers_of_each_sign_per_cm3": {"300 K": 130000000000000.0, "600 K": 7.1e+16, "900 K": 1e+18}, "fermi_level_above_the_conduction_band_bottom_eV": {"300 K": [0.02, 0.15, 0.33, null], "600 K": [-0.05, 0.1, 0.3, null], "900 K": [-0.12, 0.03, 0.26, null]}, "conductivity_mass_in_electron_masses": {"300 K": [0.11, 0.14, 0.26, null], "600 K": [0.14, 0.17, 0.27, null], "900 K": [0.2, 0.22, 0.31, null]}, "seebeck_mass_in_electron_masses": {"300 K": [0.093, 0.12, 0.45, null], "600 K": [0.13, 0.18, 0.44, null], "900 K": [0.22, 0.26, 0.47, null]}, "highest_power_factor_over_relaxation_time_1e10_W_per_m_K2_s": {"300 K": 4.1, "600 K": 14, "900 K": 26}, "doping_at_that_power_factor_per_cm3": {"300 K": 1e+20, "600 K": 2e+20, "900 K": 3e+20}, "seebeck_coefficient_at_that_power_factor_microvolt_per_K": {"300 K": -58, "600 K": -91, "900 K": -110}, "with_a_coefficient_of_at_least_100_microvolt_per_K": {"highest_power_factor_over_relaxation_time_1e10_W_per_m_K2_s": {"300 K": 1.1, "600 K": 13}, "doping_at_that_power_factor_per_cm3": {"300 K": 3e+18, "600 K": 1e+20}, "seebeck_coefficient_at_that_power_factor_microvolt_per_K": {"300 K": -130, "600 K": -101}}, "gap_of_these_bands_eV": 0.49}, "ground_state": {"method": "r²SCAN+rVV10", "program": "dft", "energy_above_hull_meV_per_atom": 13, "magnetic_order": "none"}, "notes_on_the_results": {"notes": ["The undoped crystal's own electrons and holes change the coefficient by 10 μV/K or more up to 10¹⁸ per cm³ at 900 K, and the second set's often at heavier doping and lower temperature too. Those values hang on the gap, and on giving electrons and holes the same relaxation time. r²SCAN usually makes a gap too narrow. HSE06 gives these bands a gap of 0.90 eV.", "The bands have a gap of 0.49 eV, against a gap of 0.68 eV without spin–orbit coupling.", "Within 0.3 eV of their bottom, the conduction bands have minima at Γ (one valley) and at the zone-boundary point k = (0.5, 0.5, 0) (2 valleys, 0.23 eV higher). Here k is in the reciprocal axes of the conventional cell. Valleys with a barrier of under 15 meV between them count as one.", "A null Seebeck coefficient at one doping is where the Fermi level would lie over 0.5 eV beyond the gap, which wasn't calculated.", "The highest power factor is sought among the dopings of 10¹⁷ to 10²¹ per cm³ that give the coefficient the carriers' own sign, and leave the Fermi level within 0.5 eV of the gap. At 300 and 600 K its coefficient is under 100 μV/K in size, so the carriers' own conduction of heat would leave a poor thermoelectric."]}, "run_times": {"this_property": ["r²SCAN single point, 2 runs (8 atoms): 8 s (36 k-points) and 8 s (147 k-points) on 4 vCPUs (AMD EPYC).", "r²SCAN single point with band energies, 4 runs (8 atoms, 5×5×5 k-mesh): from 7 s (bands at 11 k-points) to 16 s (bands at 61 k-points) on 4 vCPUs, summing to 44 s.", "r²SCAN+SOC single point with band energies, 4 runs (8 atoms, 75 k-points): from 19 s (bands at 27 k-points) to 37 s (bands at 79 k-points) on 16 vCPUs (AMD EPYC), summing to 1.8 min.", "BoltzTraP2, band interpolation and Boltzmann transport (8 atoms, 10 bands, 144 irreducible k-points): 9 s on 4 vCPUs (AMD EPYC).", "BoltzTraP2, band interpolation and search for valleys (8 atoms, 10 bands, 144 irreducible k-points): 8 s on 4 vCPUs (AMD EPYC).", "Together these used 34 vCPU-minutes."]}}